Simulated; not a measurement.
{"formula": "Yb8Si11", "space_group": "Imm2", "property": "electric field gradients and quadrupole couplings", "method": {"name": "r²SCAN", "program": "dft", "known_error": "In our tests on 74 crystals, 83 quadrupole couplings of various elements lay typically 10% from the measured ones, and within 25% four times in five, though small ones can be far off."}, "notes": ["The gradients are for atoms at rest. Vzz is the tensor's principal value of largest size. A site's number counts its element's sites in the structure's order.", "Spin–orbit coupling is left out, which can move the gradients at and beside Yb. In our tests it moved some heavy elements' by next to nothing, and Bi's in Bi₂Se₃ by over half.", "The remaining notes are on the crystal's structure and ground state.", "r²SCAN binds trivalent Yb too weakly, by about 0.6 eV for each Yb atom beyond its usual error, and divalent YbCl₂ by 0.4, in our tests against measurement. It also puts Yb's filled 4f levels too high, which narrows the gap of a compound of divalent Yb or closes it."], "caution": "Some of these results are doubtful; see the notes after them.", "structure": {"cell": {"a": 4.221, "b": 7.697, "c": 23.888}, "sites": [["Yb", "2a", 0, 0, 0], ["Yb", "2a", 0, 0, 0.2723], ["Yb", "2b", 0, 0.5, 0.0038], ["Yb", "2b", 0, 0.5, 0.2759], ["Yb", "4d", 0, 0.2501, 0.871], ["Yb", "4d", 0, 0.2566, 0.1447], ["Si", "2a", 0, 0, 0.3987], ["Si", "2a", 0, 0, 0.5917], ["Si", "2a", 0, 0, 0.6897], ["Si", "2b", 0, 0.5, 0.4015], ["Si", "2b", 0, 0.5, 0.6795], ["Si", "4d", 0, 0.2474, 0.4593], ["Si", "4d", 0, 0.255, 0.7451], ["Si", "4d", 0, 0.2923, 0.5583]], "relaxed_in": "r²SCAN", "starting_structure": "a calculated one from the Materials Project"}, "values": {"sites": {"Yb1": {"Vzz_1e21_V_per_m2": null}, "Yb2": {"Vzz_1e21_V_per_m2": null}, "Yb3": {"Vzz_1e21_V_per_m2": null}, "Yb4": {"Vzz_1e21_V_per_m2": null}, "Yb5": {"Vzz_1e21_V_per_m2": null}, "Yb6": {"Vzz_1e21_V_per_m2": null}, "Si1": {"Vzz_1e21_V_per_m2": -2.59, "asymmetry": 0.1, "Vzz_axis": "along a"}, "Si2": {"Vzz_1e21_V_per_m2": -1.49, "asymmetry": 0.17, "Vzz_axis": "along a"}, "Si3": {"Vzz_1e21_V_per_m2": -2.64, "asymmetry": 0.09, "Vzz_axis": "along a"}, "Si4": {"Vzz_1e21_V_per_m2": -2.43, "asymmetry": 0.74, "Vzz_axis": "along a"}, "Si5": {"Vzz_1e21_V_per_m2": -4.25, "asymmetry": 0.08, "Vzz_axis": "along a"}, "Si6": {"Vzz_1e21_V_per_m2": -2.78, "asymmetry": 0.34, "Vzz_axis": "along a"}, "Si7": {"Vzz_1e21_V_per_m2": -2.4, "asymmetry": 0.71, "Vzz_axis": "along a"}, "Si8": {"Vzz_1e21_V_per_m2": -3.25, "asymmetry": 0.65, "Vzz_axis": "along a"}}}, "ground_state": {"method": "r²SCAN", "program": "dft", "energy_above_hull_meV_per_atom": 5, "magnetic_order": "none"}, "notes_on_the_results": {"notes": ["In 10²¹ V/m², Vzz comes out as −1.93 (asymmetry 0.97) at Yb1, −5.69 (asymmetry 0.26) at Yb2, −1.28 (asymmetry 0.49) at Yb3, +4.34 (asymmetry 0.05) at Yb4, +4.95 (asymmetry 0.45) at Yb5 and +1.65 (asymmetry 0.38) at Yb6. That isn't given as a value, since the f shell may be partly filled, and this calculation can't be relied on for which of its orbitals are filled.", "By Löwdin's projections, Si5's p orbital along the axis of Vzz holds 1.10 electrons, and the two across it 0.84 each on average; Si6's p orbital along the axis of Vzz holds 1.11 electrons, and the two across it 0.87 each on average; Si8's p orbital along the axis of Vzz holds 1.07 electrons, and the two across it 0.84 each on average. These counts move charge from anions to cations, so they compare only between sites with like neighbours, and to about 0.03 electron. In our tests such counts followed large changes of a gradient, but not always those of about 10%.", "Where the asymmetry is near 1, Vzz's sign and axis say little.", "The remaining notes are on the crystal's structure and ground state.", "Spin–orbit coupling takes the ground state's density of states at the Fermi level from 0.78 to 2.35 per eV per atom. So large a change may come from a sharp peak, and is then unreliable."]}, "run_times": {"this_property": ["r²SCAN single point with electric field gradients, 2 runs (19 atoms): 2.1 min (288 k-points) and 2.5 min (480 k-points) on 16 vCPUs (AMD EPYC).", "r²SCAN single point (19 atoms, 288 k-points): 1.9 min on 16 vCPUs (AMD EPYC).", "Together these used 1.8 vCPU-hours."]}}